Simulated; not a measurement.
{"formula": "La6GeSi2Br3", "space_group": "C2/m", "property": "electric field gradients and quadrupole couplings", "method": {"name": "r²SCAN+rVV10", "program": "dft", "known_error": "In our tests on 74 crystals, 83 quadrupole couplings of various elements lay typically 10% from the measured ones, and within 25% four times in five, though small ones can be far off."}, "notes": ["The gradients are for atoms at rest. Vzz is the tensor's principal value of largest size. A coupling is the size of eQVzz/h, for the isotope's tabulated quadrupole moment Q (Stone, IAEA, INDC(NDS)-0833, 2021). A site's number counts its element's sites in the structure's order."], "caution": "Some of these results are doubtful; see the notes after them.", "values": {"sites": {"La1": {"Vzz_1e21_V_per_m2": 4.26, "asymmetry": 0.11, "isotope": "139La", "quadrupole_coupling_size_MHz": 21.2, "highest_NQR_line_MHz": 4.54}, "La2": {"Vzz_1e21_V_per_m2": 4.43, "asymmetry": 0.01, "isotope": "139La", "quadrupole_coupling_size_MHz": 22.1, "highest_NQR_line_MHz": 4.73}, "La3": {"Vzz_1e21_V_per_m2": 4.21, "asymmetry": 0.07, "isotope": "139La", "quadrupole_coupling_size_MHz": 21.0, "highest_NQR_line_MHz": 4.49}, "Ge": {"Vzz_1e21_V_per_m2": 2.74, "asymmetry": 0.02, "isotope": "73Ge", "quadrupole_coupling_size_MHz": 13.0, "highest_NQR_line_MHz": 2.16}, "Si": {"Vzz_1e21_V_per_m2": 0.97, "asymmetry": 0.01}, "Br1": {"Vzz_1e21_V_per_m2": -2.6, "asymmetry": 0.01, "Vzz_axis": "at 52° to its shortest bond (to La)", "isotope": "79Br", "quadrupole_coupling_size_MHz": 19.4, "highest_NQR_line_MHz": 9.71}, "Br2": {"Vzz_1e21_V_per_m2": -2.62, "asymmetry": 0.01, "Vzz_axis": "at 52° to its shortest bond (to La)", "isotope": "79Br", "quadrupole_coupling_size_MHz": 19.6, "highest_NQR_line_MHz": 9.78}}}, "structure": {"cell": {"a": 19.276, "b": 4.387, "c": 8.85, "beta": 104.06}, "sites": [["La", "4i", 0.1611, 0, 0.1025], ["La", "4i", 0.1735, 0, 0.567], ["La", "4i", 0.4925, 0, 0.7644], ["Ge", "2a", 0, 0, 0], ["Si", "4i", 0.3334, 0, 0.6664], ["Br", "2c", 0, 0, 0.5], ["Br", "4i", 0.3339, 0, 0.1662]], "relaxed_in": "r²SCAN+rVV10", "starting_structure": "a calculated one from the Alexandria database"}, "ground_state": {"method": "r²SCAN+rVV10", "program": "dft", "energy_above_hull_meV_per_atom": 0, "magnetic_order": "none"}, "notes_on_the_results": {"notes": ["By Löwdin's projections, Br1's p orbital along the axis of Vzz holds 1.76 electrons, and the two across it 1.77 each on average; Br2's p orbital along the axis of Vzz holds 1.76 electrons, and the two across it 1.77 each on average. These counts move charge from anions to cations, so they compare only between sites with like neighbours, and to about 0.03 electron. In our tests an imbalance of under 0.2 electron followed the gradient poorly.", "At La1, La2, La3, Ge and Si, a coarser mesh of k-points may change the gradient by up to a quarter, or by 0.04 × 10²¹ V/m² where it is small."]}, "run_times": {"this_property": ["r²SCAN+rVV10 single point with electric field gradients, 2 runs (12 atoms): 13 s (288 k-points) and 28 s (600 k-points) on 16 vCPUs.", "r²SCAN+rVV10 single point (12 atoms, 288 k-points): 60 s on 16 vCPUs (Intel Xeon).", "Together these used 27 vCPU-minutes."]}}